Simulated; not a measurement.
{"formula": "CuInW2O8", "space_group": "C2/c", "property": "point defect", "of": {"defect": "Sn on In's site"}, "method": {"name": "r²SCAN supercell at one k-point, searched from several starting structures in PBEsol, corrected for its size, and set against HSE06's band edges", "program": "VASP 6.6.1, with our DFT code for the band edges and the permittivity, and pydefect 0.10.1 for the correction"}, "notes": ["Charges from +1 to −1 were calculated, in a supercell of 96 atoms whose images lie 9.9 Å apart. There, at one mean-value k-point, away from Γ, VASP relaxed eleven defect structures with PBEsol, and then, with r²SCAN, the best at each charge that the defect held. A relaxation stops, often at its first step in the second functional, once it is predicted to gain under 4 meV more in the first or 8 meV in the second, and that gain is counted. One that runs out of steps may have up to 50 meV left. The size correction (after Kumagai and Oba) uses a static permittivity of 14 to 22 by axis.", "O₂ is taken as no richer than at 1000 K and 1 bar, and all else is at 0 K.", "Only the nearest neighbours are listed, so longer bonds may be left out.", "The remaining notes are on the crystal's structure and ground state.", "r²SCAN puts Cu's and Ag's filled d levels too high, so such a compound's gap is typically 0.8 to 1.5 eV too narrow, and can close."], "caution": "Some of these results are doubtful; see the notes after them.", "structure": {"cell": {"a": 9.583, "b": 11.667, "c": 4.97, "beta": 91.46}, "sites": [["Cu", "4e", 0, 0.1554, 0.25], ["In", "4e", 0, 0.6619, 0.25], ["W", "8f", 0.2412, 0.0883, 0.7474], ["O", "8f", 0.1187, 0.1877, 0.5963], ["O", "8f", 0.1292, 0.3178, 0.1024], ["O", "8f", 0.1454, 0.4474, 0.5618], ["O", "8f", 0.1419, 0.0502, 0.0563]], "relaxed_in": "r²SCAN", "starting_structure": "a measured one from the Crystallography Open Database"}, "values": {"host_band_gap_eV": 1.68, "stable_charges": [1, -1], "further_charges_may_be_stable": true, "transition_levels": [{"charges": "+1/-1", "above_valence_band_eV": 1.18, "below_conduction_band_eV": 0.51}], "formation_energy_with_fermi_level_at_valence_band_top_eV": {"+1": 0.28, "-1": 2.63}, "formation_energy_with_fermi_level_in_mid_gap_eV": 1.12, "growth_for_these_energies": {"favours_the_defect": "most", "chemical_potentials_from_elements_at_0_K_eV": {"Sn": -2.52, "In": -2.42}, "in_equilibrium_with": ["elemental Cu", "solid WO₃ from the Materials Project", "solid SnO₂ from the Materials Project"]}}, "ground_state": {"method": "r²SCAN", "program": "our DFT code", "energy_above_hull_meV_per_atom": 0, "magnetic_order": "none"}, "notes_on_the_results": {"notes": ["Aligned by the mean electrostatic potential, HSE06's valence-band top lies 0.67 eV below r²SCAN's, and its conduction-band bottom 0.21 eV above r²SCAN's, whose gap is 0.80 eV with the supercell's settings. These values leave out spin–orbit coupling, which hardly changes the ground state's gap. Unless it is said below, a deep level stays put while those edges move, so its depth changes by that edge's shift.", "The level (+1/−1) is where those two charges cross, but the charge 0 may be stable between them, since not every starting structure settled in the search for a distortion that traps its electron. The charge of −1 may not be stable at all, since the state at a charge of 0 may lie lower.", "At a charge of +1, it has 6 O at 2.06 to 2.15 Å, where In had 6 O at 2.12 to 2.24 Å. At a charge of −1, it has 6 O at 2.22 to 2.37 Å, where In had 6 O at 2.12 to 2.24 Å.", "Not every starting structure settled in the search for a distortion that traps an electron at a charge of +1, so a lower state at a charge of 0 may have been missed.", "These further numbers aren't settled. A state at a charge of 0 isn't counted, since a carrier might trap itself more deeply. If it is counted, then by r²SCAN's own states, at +1, 0 and −1, the metastable (+1/0) lies 0.43 eV below the conduction-band bottom. At a charge of 0 the search for a trapped electron found one that is bound by 0.41 eV, but only 18% of it lies on its leading atom. The distortion that traps the electron costs 0.33 eV, so that its light would peak at 0.94 eV."], "on_the_method": {"known_error": "Twenty donors' levels were 0.15 eV from measured ones on average, but the seven deeper than 0.1 eV were 0.4 off and the worst 1.4; formation energies were 0.5 eV off for Schottky and Frenkel pairs, nearly all in halides, and a like calculation of neutral oxygen vacancies was 0.8 eV off."}}, "run_times": {"this_property": ["Our DFT code, r²SCAN single point (24 atoms, 36 k-points): 14 s on 4 vCPUs (AMD EPYC).", "Our DFT code, HSE06 single point with band energies (24 atoms, 54 k-points, bands at 4 k-points): 4.3 min on 16 vCPUs (AMD EPYC).", "Our DFT code, r²SCAN single point with band energies (24 atoms, 90 k-points, bands at 4 k-points): 10 s on 16 vCPUs (AMD EPYC).", "Our DFT code, r²SCAN DFPT Γ-point phonons, permittivity and Born charges with their ground state (24 atoms, 80 k-points, further k-points of its own for the field's response): 4.9 min on 16 vCPUs (AMD EPYC).", "pydefect, finite-size charge corrections, 16 runs: 2 to 3 s each on 4 vCPUs, summing to 34 s.", "Its runs, timed or not, include those on the perfect crystal, and any on an element, but not those behind its hull of competing phases."]}}